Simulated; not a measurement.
{"formula": "VPtAl2", "space_group": "P4/mmm", "property": "magnetic ground state among collinear orders", "method": {"name": "r²SCAN", "program": "dft", "known_error": "On metals of V to Ni other than oxides and halides in our tests, it told rightly whether a magnet has a net moment or is an antiferromagnet in 82 of 96, made strong magnets' net moments 14% too large on average, and gave moments to 13 of 22 that have no magnetic order. Its competing phases and elements may have used any of our builds. Put on one zero, their energies agreed within 0.13 meV per atom in nine of ten, but about one magnetic run in fifty ended in another state."}, "notes": ["The moments are spins alone, and a site's is that within a sphere whose radius is about 0.4 of its atom's shortest bond.", "The values with spin–orbit coupling rest on a further run, with no atom moved and the spins started along c. All the others leave it out.", "Plain r²SCAN's moments in the antiferromagnetic metals that we tested were about right where the measured ones are large, but 1 to 2 μB too high where those are about 2 μB or less. Plain r²SCAN also gives moments, small or large, to many metals that have no magnetic order."], "caution": "Some of these results are doubtful; see the notes after them.", "structure": {"cell": {"a": 4.1, "c": 3.443}, "sites": [["V", "1a", 0, 0, 0], ["Pt", "1c", 0.5, 0.5, 0], ["Al", "2e", 0, 0.5, 0.5]], "relaxed_in": "r²SCAN", "starting_structure": "a calculated one from the Alexandria database"}, "values": {"magnetic_order": "antiferromagnetic", "kind_of_order_is_decided_in_this_method": true, "net_moment_μB_per_formula_unit": 0.0, "site_moments_μB": {"V": [2.02, -2.02], "Pt": [0.15, -0.15]}, "with_spin_orbit": {"sizes_of_spin_moments_μB": {"V": 2.01, "Pt": 0.15}}, "without_it_on_the_same_k_points": {"sizes_of_spin_moments_μB": {"V": 2.01, "Pt": 0.15}}, "list_of_orders": [{"order": "the ground state's order (spins opposed in all of the V–V pairs at 3.40 Å and none at 4.13 Å)", "energy_meV_per_magnetic_atom": -114}, {"order": "spins opposed in none of the V–V pairs at 3.40 Å and all at 4.13 Å", "energy_meV_per_magnetic_atom": -90}, {"order": "spins opposed in half of the V–V pairs at 3.40 Å and none at 4.13 Å", "energy_meV_per_magnetic_atom": -78}, {"order": "spins opposed in all of the V–V pairs at 3.40 Å and half at 4.13 Å", "energy_meV_per_magnetic_atom": -76}, {"order": "parallel spins", "energy_meV_per_magnetic_atom": 0}]}, "ground_state": {"method": "r²SCAN", "program": "dft", "energy_above_hull_meV_per_atom": 88}, "notes_on_the_results": {"notes": ["By their coarse meshes of k-points, the list's energies can be several meV off.", "Spins are opposed in all of the V–V pairs at 3.44 Å and in none at 4.10 Å. The spins form alternating (001) layers, 3.4 Å apart.", "This is the lowest state found from ten collinear starts. The list's distances and energies, per V, are from rougher runs with fewer k-points, on the structure relaxed from parallel spins. With the two compared states relaxed and with the full k-points, this state lies 116 meV per V below parallel spins. The list leaves out further states, from −55 up."]}}